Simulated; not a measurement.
{"formula": "CsAu3Se2", "space_group": "P-3m1", "property": "lattice thermal conductivity", "of": {"temperature_K": 300}, "method": {"name": "the phonons' Boltzmann equation with three-phonon, four-phonon and isotope scattering, and wave-like tunnelling between branches, on forces from r²SCAN+rVV10", "program": "The DFT code, phono3py 4.13 and FourPhonon 1.3, with our own scripts for the force constants", "known_error": "In our test of r²SCAN near 300 K on 7 crystals with such strongly damped phonons, it was typically a factor of 1.4 from the measured value, and mostly too low."}, "notes": ["The conductivity is a mean over directions, for the perfect lattice as it is at 0 K, whether or not that survives to this temperature.", "The force constants were fitted to the forces in 124 randomly displaced supercells, with Born charges found by perturbation theory with r²SCAN.", "The strongest bonds set the cubic forces' share, which says little of a loosely held atom.", "The carriers' medians are weighted by the heat that each mode carries, and that of the free path needn't be the product of the other two. These medians follow whichever modes still carry the heat, so more scattering can raise them.", "Branches are counted from the lowest at each wavevector.", "The phonons' mesh has 1,815 wavevectors, and a listed mode's share of the heat is that of all its equivalent wavevectors together. The modes nearest Γ also stand for the longer waves that the mesh misses, so their shares, and those of the lowest frequencies, depend on the mesh. The four-phonon rates are sampled at random, so the lifetime and share of a mode that is scattered mostly that way can be far off.", "Tunnelling between branches is in the conductivity, and is left out of the shares of the heat and of the medians.", "Wavevectors q are in the reciprocal axes of the conventional cell.", "The values leave out spin–orbit coupling.", "The remaining notes are on the crystal's structure and ground state.", "The gap in r²SCAN+rVV10 is typically 20 to 30% too narrow, by our tests.", "With spin–orbit coupling a gap in r²SCAN+rVV10 is usually too narrow, so it needn't be nearer the real one than the gap without."], "caution": "Some of these results are doubtful; see the notes after them.", "structure": {"cell": {"a": 6.282, "c": 5.144}, "sites": [["Cs", "1a", 0, 0, 0], ["Au", "3f", 0.5, 0, 0.5], ["Se", "2d", "1/3", "2/3", 0.1796]], "relaxed_in": "r²SCAN+rVV10", "starting_structure": "a measured one from the Crystallography Open Database"}, "values": {"conductivity_W_per_m_K": 0.48, "conductivity_by_axis_W_per_m_K": {"a": 0.52, "b": 0.52, "c": 0.39}, "isotopically_pure_conductivity_W_per_m_K": 0.48, "conductivity_in_100_nm_grains_W_per_m_K": 0.43, "conductivity_by_axis_within_one_100_nm_grain_W_per_m_K": {"a": 0.48, "b": 0.48, "c": 0.33}, "frequency_below_which_heat_is_carried_in_100_nm_grains_cm-1": {"50%": 21, "90%": 59}, "percent_of_heat_by_the_lowest_three_branches_in_100_nm_grains": 78, "lattice_thermal_diffusivity_mm2_per_s": 0.35, "isochoric_heat_capacity_MJ_per_m3_K": 1.37, "heat_carriers": {"median_free_path_nm": 7.3, "median_speed_km_per_s": 1.1, "median_lifetime_ps": 6.1, "percent_of_heat_capacity_that_carries_half_the_heat": 1.8}, "frequency_below_which_heat_is_carried_cm-1": {"50%": 20, "90%": 56}, "percent_of_heat_by_frequency_cm-1": {"0 to 20": 52, "20 to 40": 30, "40 to 60": 10, "60 to 80": 2, "80 to 100": 0, "100 to 120": 0, "120 to 140": 0, "140 to 160": 0, "160 to 180": 1, "over 180": 5}, "percent_of_heat_by_branch": {"1": 28, "2": 29, "3": 24, "4": 1, "5": 1, "6": 1, "7 to 18": 17}, "modes_that_carry_the_most_heat": [{"branch": 2, "at": "q = (1/11, 0, 0)", "equivalent_wavevectors": 6, "frequency_cm-1": 7, "speed_km_per_s": 1.5, "lifetime_ps": 39, "percent_of_heat": 3.3}, {"branch": 3, "at": "q = (1/11, 0, 0)", "equivalent_wavevectors": 6, "frequency_cm-1": 11, "speed_km_per_s": 2.1, "lifetime_ps": 12, "percent_of_heat": 2.2}, {"branch": 3, "at": "q = (0, 0, 1/15)", "equivalent_wavevectors": 2, "frequency_cm-1": 7, "speed_km_per_s": 1.5, "lifetime_ps": 89, "percent_of_heat": 2.2}, {"branch": 3, "at": "q = (1/11, 0, 1/15)", "equivalent_wavevectors": 6, "frequency_cm-1": 13, "speed_km_per_s": 1.7, "lifetime_ps": 19, "percent_of_heat": 1.8}, {"branch": 2, "at": "q = (1/11, 1/11, 1/15)", "equivalent_wavevectors": 12, "frequency_cm-1": 12, "speed_km_per_s": 1.8, "lifetime_ps": 11, "percent_of_heat": 1.7}, {"branch": 1, "at": "q = (1/11, 0, 0)", "equivalent_wavevectors": 6, "frequency_cm-1": 6, "speed_km_per_s": 1.3, "lifetime_ps": 24, "percent_of_heat": 1.7}, {"branch": 1, "at": "q = (1/11, 0, 1/15)", "equivalent_wavevectors": 6, "frequency_cm-1": 6, "speed_km_per_s": 1.7, "lifetime_ps": 19, "percent_of_heat": 1.7}, {"branch": 1, "at": "q = (1/11, 1/11, 1/15)", "equivalent_wavevectors": 12, "frequency_cm-1": 9, "speed_km_per_s": 1.3, "lifetime_ps": 18, "percent_of_heat": 1.6}], "heat_capacity_weighted_anharmonic_linewidth_percent_of_frequency": 6.0, "that_linewidth_without_four_phonon_scattering_percent": 3.1, "cubic_forces_at_classical_thermal_displacements_percent_of_harmonic": 25, "four_phonon_percent_of_heat_carrying_phonons_scattering": 31, "tunnelling_percent_of_conductivity": 20}, "ground_state": {"method": "r²SCAN+rVV10", "program": "dft", "energy_above_hull_meV_per_atom": 0, "magnetic_order": "none"}, "notes_on_the_results": {"notes": ["The conductivity would be 49% higher without four-phonon scattering, and 1% lower in the relaxation-time approximation.", "Our own correction for the longest sound waves, which phono3py's mesh samples poorly, gives 7% of the conductivity.", "The grains' walls are taken to scatter every phonon. The conductivity in grains includes 0.09 W/(m K) of tunnelling, which was calculated again with the walls' scattering added to the modes' widths. The values by axis within one grain include tunnelling.", "Tunnelling isn't calculated again for the mean values without four-phonon scattering and with one isotope of each element, but is held at 0.09 W/(m K).", "By the fitted force constants, the lowest optical mode at Γ is 42 cm⁻¹, moving the atoms mostly along c, with 85% of its kinetic energy on Cs and 12% on Au; and the lowest mode of the waves that double the cell, at L, is 20 cm⁻¹, moving the atoms mostly perpendicular to c, with 63% of its kinetic energy on Au, 21% on Se and 17% on Cs. Under 40 cm⁻¹ the fit can be off by tens of cm⁻¹, and can hide a weak instability. A mode can be low because its atoms are heavy, so these shares needn't show which atom is held most loosely.", "At 300 K its phonons are strongly damped. Heat then also shifts their frequencies, which is left out, and can change the value by a third or more.", "A separate calculation of its harmonic spectrum, by frozen waves, found no imaginary mode at its own wavevectors."]}, "run_times": {"this_property": ["Drawing of randomly displaced supercells: 1 s on 4 vCPUs (AMD EPYC).", "r²SCAN+rVV10 single point, 76 runs: from 11 s (30 atoms, 2×2×2 k-mesh) to 18 s (24 atoms, 16 k-points) on 16 vCPUs (AMD EPYC), summing to 18 min.", "r²SCAN+rVV10 single point, 52 runs: from 19 s (18 atoms, 12 k-points) to 38 s (30 atoms, 6 k-points) on 4 vCPUs (AMD EPYC), summing to 23 min.", "r²SCAN DFPT permittivity and Born charges with their ground state (6 atoms, 150 k-points, further k-points of its own for the field's response): 23 s on 16 vCPUs (AMD EPYC).", "phono3py and FourPhonon, phonon Boltzmann transport with three-phonon scattering and randomly sampled four-phonon processes, after a fit of force constants to given forces (6 atoms, 1,815 three-phonon q-points): 4.3 min on 16 vCPUs (AMD EPYC).", "Together these used 7.6 vCPU-hours."]}}